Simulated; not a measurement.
{"formula": "CaLaFeVO6", "space_group": "Pc", "property": "vacancy", "of": {"defect": "Ca vacancy", "charge": 0}, "method": {"name": "r²SCAN+U (U = 2.5 eV on Fe and 1 eV on V) supercell, relaxed in a fixed cell", "program": "dft", "known_error": ""}, "notes": ["It is in an antiferromagnetic supercell of 80 atoms that repeats every 10.9 Å.", "In the compound the chemical potential of Ca is at most its element's, and wherever it is lower, the vacancy costs less by as much.", "Only the neutral defect was calculated, though in a crystal with a gap a charged one may cost less.", "The remaining notes are on the crystal's structure and ground state.", "In our tests on oxides, the gap in r²SCAN with a U missed measured ones by 0.5 eV on average, and was about as often too wide as too narrow.", "r²SCAN+U can choose the wrong magnetic order, or give one to a crystal that really has none."], "caution": "The crystal's structure or ground state is in some doubt; see the notes after the results.", "structure": {"cell": {"a": 5.472, "b": 5.54, "c": 9.368, "beta": 125.65}, "sites": [["Ca", "2a", 0, 0.2072, 0], ["La", "2a", 0.4787, 0.2789, 0.4996], ["Fe", "2a", 0.2374, 0.251, 0.7507], ["V", "2a", 0.7361, 0.2498, 0.2486], ["O", "2a", 0.0558, 0.033, 0.2877], ["O", "2a", 0.4122, 0.4581, 0.2092], ["O", "2a", 0.486, 0.0302, 0.7132], ["O", "2a", 0.5791, 0.2627, 0.0114], ["O", "2a", 0.9118, 0.2327, 0.4902], ["O", "2a", 0.9905, 0.4652, 0.793]], "relaxed_in": "r²SCAN+U (U = 2.5 eV on Fe and 1 eV on V)", "starting_structure": "a calculated one from the Materials Project"}, "values": {"formation_energy_with_its_atom_put_in_its_element_eV": 6.34, "element_as": "fcc Ca (space group Fm-3m)", "change_of_net_moment_muB": 0.0}, "ground_state": {"method": "r²SCAN+U", "program": "dft", "energy_above_hull_meV_per_atom": 21, "magnetic_order": "antiferromagnetic"}, "notes_on_the_results": {"notes": ["Relaxing moves the nearest atoms: 8 O by 0.08 to 0.18 Å outwards.", "The crystal's gap in r²SCAN+U is 0.97 eV, and the vacancy leaves no level deep in it, and no free electrons or holes. Its empty levels lie down to about 0.2 eV under the conduction band.", "If Ca's charge in the crystal is +2, as was assumed, its vacancy leaves two holes. A U can hold them on single atoms, so relaxations were started with them on chosen atoms, and with none chosen. In the lowest, they go mainly to 1 V at 3.2 Å and 1 V at 3.3 Å from the empty site. The moment within those atoms' spheres is 0.0 μB, against 0.7 in the crystal. Of the three starts, two ended in that state. The start on 1 V at 3.2 Å and 1 V at 6.2 Å ended with them on 1 V at 3.2 Å and 1 V at 6.2 Å, 0.09 eV higher, and with a net moment of 2.0 μB in the cell against the lowest's 0.0. No start put a lone hole on a single anion. Other placements may be lower.", "A learned potential (PET-OMat) gave DFT its first guess, and found no other low minimum by pushing the atoms around this vacancy. Two further starting structures for DFT had a new bond between two of the vacancy's anions. Those gave no clearly lower form. Also relaxed: the same site from a starting structure with bonded anions, 3.61 eV higher (its largest move is O's 1.16 Å and its shortest new contact is O–O at 1.46 Å).", "The remaining notes are on the crystal's structure and ground state.", "The lowest calculated mixture of competing phases rests on the fitted energy of Fe, with which that metal's compounds are usually off by 0.1 eV for each of its atoms, and seldom by over 0.3. Alloys and other metal-rich compounds of Fe are left out in r²SCAN+U, and one of them might lower the mixture."]}, "run_times": {"this_property": ["The learned potential PET-OMat, relaxations of a supercell with a vacancy (79 atoms, 1 defect position): 88 s on 16 vCPUs (AMD EPYC).", "r²SCAN+U single point, 6 runs (spin-polarised): from 19 s (20 atoms, 64 k-points) to 3.9 min (79 atoms, 16 k-points) on 16 vCPUs, summing to 12 min.", "r²SCAN+U relaxation in a fixed cell, 11 runs (16 k-points, spin-polarised): from 2.1 min (80 atoms, 6 steps) to 16 min (79 atoms, 24 steps) on 16 vCPUs, summing to 1.7 h.", "Together these used 30 vCPU-hours.", "Its runs, timed or not, include those on the perfect crystal, but not any shared ones behind its element's energy."]}}